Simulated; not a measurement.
{"material": "anatase TiO₂ with 1 Bi for Ti and 1 interstitial H in 16 formula units, in the lowest arrangement found, stress-free", "wanted": "its permittivity, soft modes and gap, as a capacitor's dielectric", "series": ["anatase TiO₂ with 1 M for Ti and 1 interstitial H in 16 formula units, in the lowest arrangement found, stress-free: M changes", "anatase TiO₂ with n times 1 Bi for Ti and 1 interstitial H, in the lowest arrangement found, stress-free: the share changes", "anatase TiO₂ with 1 Bi for Ti in 16 formula units, made neutral, in the lowest arrangement found, stress-free: what makes it neutral changes"], "method": "Plane-wave PAW DFT in VASP 6.6.1 (a patched build, r10), at 0 K and without spin, in a neutral periodic cell, Ti₁₅BiHO₃₂. It has a cutoff of 600 eV, mostly the GW potentials, a correction for Pulay stress, and 4 k-points, moved a quarter of a step off Γ. The learned potential PET-MAD relaxed all 12 distinct arrangements of the added and missing atoms. It then searched for distortions from 202 shaken starts, and PBEsol relaxed its lowest 7 minima and went on from the lowest. The arrangements had two searches, of which the second and longer favoured symmetric ones, and replaced the first only if PBEsol put it 3 meV per formula unit lower. Each functional relaxed the atoms and the lattice itself, and went on downhill wherever a vibration at Γ was unstable, alone or with a strain, whose stiffness was taken from the learned potential. So only distortions with this cell's period were tried. Force constants are by central differences: along all 144 directions in PBEsol, and along the soft and polar ones (26 in r²SCAN+rVV10 and 33 in the LDA) in the others, with PBEsol's between the rest. Optical permittivities and Born charges are by perturbation theory, which VASP doesn't have for meta-GGAs. So each permittivity that is labelled r²SCAN+rVV10 has that functional's structure and forces, but PBEsol's optical part and Born charges on that structure. For fields of 1 MV/cm, the atoms are relaxed at fixed strain under the field's forces on their zero-field Born charges, with the symmetry that the field leaves. Gaps are on a finer mesh through Γ. A hybrid's is for the r²SCAN+rVV10 structure, as PBEsol's gap there plus the hybrid's change from it on a coarse mesh. The dielectric-dependent hybrid is PBE0 with its share of exact exchange set to 1 over PBEsol's mean optical permittivity there.", "definitions": "Permittivities are relative and at fixed strain, for one domain with classical ions at 0 K, and have no part from moving walls, hopping defects or carriers. a, b and c are the conventional axes of the ideal anatase structure, as this cell deforms them. Where it shears them, values along a, b and c are along the three perpendicular directions that lie nearest to them. A mean is a third of the trace. A numerical range is for every force constant being 0.1 eV/Å² stiffer or softer, and a permittivity is given as over a value where a direction that carries a dipole is too flat to resolve. The permittivity between two fields is the change in electric displacement over the change in field, each applied to the relaxed cell. An axis's soft mode is the lowest transverse vibration that gives at least a tenth of the ions' permittivity along it, or else the one that gives most. Where several give about a tenth, a slight change in the forces can change which that is. A negative frequency is an imaginary one. A polar distortion is one that allows a polarisation which the ions on their ideal sites wouldn't, and may be only a dopant's off-centring. Shifts are from the nearest ideal sites, less the anions' mean shift. Their polarisation has no part from the electrons, and includes that of the atoms that move around a dopant or vacancy, which isn't ferroelectricity. Space groups hold within 0.012 Å, and coordinations are Hoppe's effective ones. A cell's framework is the bonds of the cations on Ti's sites, up to 1.3 times each one's mean length. The cell counts as its phase while it keeps most of the ideal framework's bonds, gains few others, and keeps roughly its shape, so it may be tilted, distorted, or rebuilt around a dopant.", "known_errors": ["Against measurements, where the first method is judged by marks that were set beforehand. In these checks alone, a cell with any polar distortion counts as having a 1/ε of 0, since none of the measured crystals is ferroelectric.", "1/ε of rutile, anatase, SnO₂ and GeO₂ at room temperature, in r²SCAN+rVV10, PBEsol and the LDA: 7 values are off by a mean 27%, 31% and 21%, or with signs −23%, −31% and −19% (mark 20%). That misses.", "1/ε of rutile, titanates and BaZrO₃ under 50 K, in r²SCAN+rVV10, PBEsol and the LDA: 6 values are off by a mean 32%, 49% and 31%, or with signs −27%, −49% and −2.7% (mark 20%). That misses.", "1/ε between undoped oxides or their axes, in r²SCAN+rVV10, PBEsol and the LDA: 20 changes are off by 23%, 24% and 26% of their mean size (mark 50%); the sign is right in 20, 20 and 20 of 20 (mark 80%). That passes. Scored again afterwards, with each polar cell's own permittivity: 20 changes are off by 24%, 26% and 26% of their mean size; the sign is right in 20, 19 and 20 of 20.", "1/ε with doping or alloying, in rutile, perovskites and MgO, where Al in rutile has only a sign, in r²SCAN+rVV10, PBEsol and the LDA: 7 changes are off by 132%, 122% and 136% of their mean size (mark 50%); the sign is right in 8, 5 and 7 of 10 (mark 80%). That misses. Scored again afterwards, with each polar cell's own permittivity: 7 changes are off by 62%, 72% and 63% of their mean size; the sign is right in 8, 6 and 7 of 10.", "SrTiO₃'s permittivity between ±1 MV/cm at room temperature, from a fit that is probably extrapolated, and which of two directions in rutile a field lowers more, in r²SCAN+rVV10, PBEsol and the LDA: 1 value is off by 39%, 54% and 17%, or with signs 39%, 54% and 17% (mark 30%); the sign is right in 1, 1 and 1 of 1 (mark 100%). That misses.", "Undoped oxides' soft modes at room temperature, in r²SCAN+rVV10, PBEsol and the LDA: 11 values are off by a mean 17%, 27% and 15%, or with signs −14%, −27% and −9% (mark 15%). That misses.", "Undoped oxides' lattice constants at room temperature, in r²SCAN+rVV10, PBEsol and the LDA: 12 values are off by a mean 0.2%, 0.3% and 1.2%, or with signs −0.2%, −0.3% and −1.2% (mark 0.5%). That passes.", "Undoped oxides' optical permittivity, which for the first method is PBEsol's on its structure, in r²SCAN+rVV10, PBEsol and the LDA: 7 values are off by a mean 15%, 16% and 15%, or with signs 15%, 16% and 15% (mark 10%). That misses.", "Undoped oxides' gaps, mostly optical ones, in HSE06, the dielectric-dependent hybrid, r²SCAN+rVV10, PBEsol and the LDA: 18 values are off by a mean 8%, 6%, 29%, 42% and 40%, or with signs −2.6%, 3.0%, −29%, −42% and −40% (mark 10%); 11 changes are off by 38%, 20%, 38%, 48% and 43% of their mean size (mark 50%); the sign is right in 10, 11, 10, 9 and 10 of 11 (mark 80%). That passes.", "A ferroelectric cell's permittivity is that of one frozen domain. So a dopant or strain that makes it more polar can lower it here, and yet raise it at room temperature, by bringing the Curie point nearer. No such permittivity has a check against measurements.", "A finer k-mesh moved a soft mode's force constant by up to 0.1 eV/Å² in rutile, anatase and SrTiO₃, which is about 3% of a permittivity of 100, and 30% of one of 1,000. Equivalent axes can differ by as much. Four cases were repeated whole on finer meshes, which moved their gaps by under 1%.", "In the first 63 repeats in Quantum ESPRESSO, with other potentials, PBEsol's 1/ε differed by a median 3%. Soft crystals differed more: KTaO₃'s permittivity was about 330 here and 2,500 there, and BaO's 109 and 75.", "A doped cell is one arrangement, and not an average over them. So the arrangement, and the cell's shape, can decide the sign of a change, and of a trend with the share.", "The learned potential slightly favours polar forms. Of the first 135 cells that were searched again from another seed, two ended lower, by 1 and 4 meV per formula unit. "], "static_permittivity_along_a_b_c": {"r²SCAN+rVV10": [47.7, 55.3, 26.9], "PBEsol": [50.7, 61.4, 28.4], "LDA": [45.8, 48.7, 25.5]}, "mean_static_permittivity": {"r²SCAN+rVV10": 43.3, "PBEsol": 46.9, "LDA": 40.0}, "optical_permittivity_along_a_b_c": {"PBEsol on the r²SCAN+rVV10 structure": [6.72, 6.56, 6.13], "PBEsol": [6.71, 6.55, 6.13], "LDA": [6.84, 6.62, 6.17]}, "along b (the most polarisable axis in PBEsol)": {"static_permittivity's_numerical_range": {"r²SCAN+rVV10": [53.9, 56.9], "PBEsol": [59.7, 63.6], "LDA": [47.7, 50.0]}, "permittivity_between_fields_of_±1_MV_per_cm": {"r²SCAN+rVV10": 54.4, "PBEsol": 59.5, "LDA": 48.2}, "polarisation_gained_in_each_field_uC_per_cm2": {"r²SCAN+rVV10": [4.73, 4.73], "PBEsol": [5.18, 5.18], "LDA": [4.18, 4.18]}, "energy_stored_in_each_field_J_per_cm3": {"r²SCAN+rVV10": [2.34, 2.34], "PBEsol": [2.55, 2.55], "LDA": [2.07, 2.07]}}, "soft_mode_along_a_b_c_per_cm": {"r²SCAN+rVV10": [252, 242, 309], "PBEsol": [246, 232, 310], "LDA": [255, 242, 359]}, "its_share_of_the_ions'_permittivity": {"r²SCAN+rVV10": [0.13, 0.26, 0.1], "PBEsol": [0.2, 0.34, 0.1], "LDA": [0.31, 0.19, 0.18]}, "the_cell's_lowest_and_highest_optical_vibration_per_cm": {"PBEsol": [55, 3424]}, "gap_eV": {"r²SCAN+rVV10": 1.59, "PBEsol": 1.34, "LDA": 1.26, "HSE06": 2.49, "dielectric-dependent hybrid": 2.49}, "dielectric-dependent_hybrid's_share_of_exact_exchange": 0.154, "space_group": {"r²SCAN+rVV10": "Pm, whose arrangement is itself polar", "PBEsol": "Pm, whose arrangement is itself polar", "LDA": "Pm, whose arrangement is itself polar"}, "a_b_c_A": {"r²SCAN+rVV10": [3.778, 3.802, 9.887], "PBEsol": [3.772, 3.798, 9.914], "LDA": [3.736, 3.764, 9.831]}, "angles_deg": {"r²SCAN+rVV10": [90.0, 90.3, 90.0], "PBEsol": [90.0, 90.4, 90.0], "LDA": [90.0, 90.3, 90.0]}, "volume_per_formula_unit_A3": {"r²SCAN+rVV10": 35.5, "PBEsol": 35.51, "LDA": 34.57}, "mean_polar_shift_of_Ti_along_a_b_c_A": {"r²SCAN+rVV10": [0.001, 0.0, 0.014], "PBEsol": [0.0, 0.0, 0.016], "LDA": [-0.004, 0.0, 0.02]}, "polarisation_of_the_ions'_shifts_by_formal_charges_uC_per_cm2": {"r²SCAN+rVV10": 3.1, "PBEsol": 3.5, "LDA": 4.4}, "what_explains_them_in_r²SCAN+rVV10": {"by_element": {"Ti": {"mean_bond_A": 1.941, "shortest_bond_A": 1.738, "coordination": 5.7, "largest_shift_A": 0.26, "mean_PBEsol_born_charge_along_a_b_c_e": [6.4, 6.23, 5.53]}, "Bi": {"mean_bond_A": 2.267, "shortest_bond_A": 2.212, "coordination": 5.8, "largest_shift_A": 0.08, "mean_PBEsol_born_charge_along_a_b_c_e": [5.06, 4.59, 4.88]}, "O": {"largest_shift_A": 0.61, "mean_PBEsol_born_charge_along_a_b_c_e": [-3.18, -3.08, -2.76]}, "H": {"mean_bond_A": 0.972, "shortest_bond_A": 0.972, "coordination": 1.0, "largest_shift_A": 0.59, "mean_PBEsol_born_charge_along_a_b_c_e": [0.68, 0.43, 0.36]}}, "framework's_bonds": {"ideal": 96, "lost": 2, "new": 0}, "valence_edge": {"over_the_mean_potential_at_the_oxygen_cores_eV": 123.37, "elements'_shares": {"O": 0.69, "Bi": 0.23, "Ti": 0.08}}, "conduction_edge": {"over_the_mean_potential_at_the_oxygen_cores_eV": 124.97, "elements'_shares": {"Ti": 0.97}}}, "changes": {"from": "anatase TiO₂, stress-free", "1000 over the mean static permittivity": {"r²SCAN+rVV10": 2.1, "PBEsol": 2.0, "LDA": 2.6, "methods_agree_on_the_sign": "yes"}, "the permittivity between fields of ±1 MV/cm along the most polarisable axis": {"r²SCAN+rVV10": -2.9, "PBEsol": -3.1, "LDA": -4.9, "methods_agree_on_the_sign": "yes"}, "the gap, in eV": {"r²SCAN+rVV10": -0.96, "PBEsol": -0.8, "LDA": -0.85, "HSE06": -1.2, "dielectric-dependent hybrid": -1.01, "methods_agree_on_the_sign": "yes"}}, "r²SCAN+rVV10_structure": {"cell_A": [[7.555, 0.0, -0.02], [0.0, 7.604, 0.001], [-0.026, -0.001, 9.887]], "fractional_positions": {"Ti": "0.9936 0.0000 0.0144; 0.2533 0.2492 0.5011; 0.0054 0.2530 0.2541; 0.2250 0.0000 0.7322; 0.0041 0.5000 0.0003; 0.2533 0.7508 0.5011; 0.0054 0.7470 0.2541; 0.2500 0.5000 0.7436; 0.7567 0.2546 0.5018; 0.5090 0.2422 0.2659; 0.7407 0.0000 0.7285; 0.5026 0.5000 0.9925; 0.7567 0.7454 0.5018; 0.5090 0.7578 0.2659; 0.7561 0.5000 0.7478", "Bi": "0.4980 0.0000 0.9916", "O": "0.9827 0.0000 0.2085; 0.2514 0.2541 0.6991; 0.0026 0.2476 0.4560; 0.2088 0.0000 0.9312; 0.2593 0.0000 0.5337; 0.9987 0.2539 0.0524; 0.2491 0.2321 0.2974; 0.9949 0.0000 0.7298; 0.0285 0.5000 0.2100; 0.2514 0.7459 0.6991; 0.0026 0.7524 0.4560; 0.2523 0.5000 0.9525; 0.2477 0.5000 0.5405; 0.9987 0.7461 0.0524; 0.2491 0.7679 0.2974; 0.0045 0.5000 0.7948; 0.5160 0.0000 0.2379; 0.7483 0.2546 0.6993; 0.5036 0.2583 0.4620; 0.7818 0.0000 0.9266; 0.7434 0.0000 0.5308; 0.5203 0.2794 0.0695; 0.7532 0.2755 0.2980; 0.4991 0.0000 0.7679; 0.4414 0.5000 0.2436; 0.7483 0.7454 0.6993; 0.5036 0.7417 0.4620; 0.7583 0.5000 0.9499; 0.7629 0.5000 0.5444; 0.5203 0.7206 0.0695; 0.7532 0.7245 0.2980; 0.5023 0.5000 0.7962", "H": "0.3128 0.5000 0.2456"}}, "run_times": ["a search with the learned potential PET-MAD (49 atoms): 261 s on 16 vCPUs (Intel Xeon).", "a search with the learned potential PET-MAD (49 atoms): 377 s on 32 vCPUs (Intel Xeon).", "PBEsol relaxation in VASP, 11 runs (49 atoms): 358 to 1,274 s each on 32 vCPUs (AMD EPYC, Intel Xeon).", "PBEsol forces on displaced atoms in VASP, 8 runs (49 atoms): 1,815 to 3,032 s each on 32 vCPUs (AMD EPYC, Intel Xeon).", "r²SCAN+rVV10 relaxation in VASP, 2 runs (49 atoms): 947 to 2,742 s each on 32 vCPUs (AMD EPYC).", "PBEsol permittivity and Born charges by perturbation theory in VASP, 2 runs (49 atoms): 2,296 to 3,037 s each on 32 vCPUs (AMD EPYC, Intel Xeon).", "r²SCAN+rVV10 forces on displaced atoms in VASP, 5 runs (49 atoms): 1,329 to 2,054 s each on 32 vCPUs (AMD EPYC, Intel Xeon).", "r²SCAN+rVV10 relaxation under constant forces in VASP (49 atoms): 1,619 s on 32 vCPUs (AMD EPYC).", "r²SCAN+rVV10 levels on a fine mesh in VASP (49 atoms): 2,724 s on 32 vCPUs (Intel Xeon).", "PBEsol relaxation under constant forces in VASP (49 atoms): 474 s on 32 vCPUs (AMD EPYC).", "PBEsol levels on a fine mesh in VASP, 2 runs (49 atoms): 1,251 to 1,278 s each on 32 vCPUs (AMD EPYC).", "LDA relaxation in VASP (49 atoms): 914 s on 32 vCPUs (AMD EPYC).", "LDA forces on displaced atoms in VASP, 6 runs (49 atoms): 257 to 1,298 s each on 32 vCPUs (AMD EPYC, Intel Xeon).", "LDA permittivity and Born charges by perturbation theory in VASP (49 atoms): 2,514 s on 32 vCPUs (Intel Xeon).", "LDA relaxation under constant forces in VASP (49 atoms): 396 s on 32 vCPUs (AMD EPYC).", "LDA levels on a fine mesh in VASP (49 atoms): 725 s on 32 vCPUs (Intel Xeon).", "HSE06 single point in VASP (49 atoms): 1,553 s on 32 vCPUs (AMD EPYC).", "dielectric-dependent hybrid single point in VASP (49 atoms): 1,498 s on 32 vCPUs (Intel Xeon)."]}